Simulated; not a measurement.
{"formula": "Ge4SeS3", "space_group": "P-1", "property": "a dopant's or impurity's charge states, levels and formation energy", "of": {"defect": "Hf on Ge's site", "site": ["Ge", "2i", 0.3783, 0.2491, 0.8775]}, "series": ["Guests on Ge's site in Ge4SeS3 (P-1)", "Hf on Ge's site in different crystals"], "results": {"r²SCAN+rVV10": {"method": {"name": "r²SCAN+rVV10 supercell at one k-point, searched from several starting structures in PBEsol, corrected for its size, and set against HSE06's band edges, with the energies of the states that are stable or nearly so from a larger supercell of 144 atoms at four k-points", "program": "VASP 6.6.1 for the supercells and the alignment of the band edges, and our DFT code for the host's permittivities, gap in HSE06 and competing phases, with our own scripts for the search, the relaxations and the size correction", "known_error": "As it's run here, against 33 measured levels of 4d and 5d metals on a site (21 in Si or Ge), this method was 0.18 eV off on average, or 14% of the gap (35% at worst), and mostly too high, where guessing mid-gap is 26% off. Any that it didn't find in the gap (5) count as at its edge. That passed our mark. The tests of the method as it's run here weren't blind: the calculation, and our rules for which values count, were refined after results on those cases had been seen, though nothing was fitted to them. Formation energies were checked only for 8 interstitial 3d metals in Si, and were 0.43 eV (16%) from measured ones on average, and mostly too low.", "formation_energies": "They are VASP's, all raised by 0.03 eV, which is our DFT code's difference from it on single points at a charge of +2, each with its own elements. That is because VASP's PAW files here are lighter."}, "values": {"host_band_gap_in_HSE06_eV": 1.62, "stable_charges": [2, 1, 0], "further_charges_may_be_stable": true, "transition_levels": [{"charges": "+2/+1", "above_valence_band_eV": 0.83, "below_conduction_band_eV": 0.79}, {"charges": "+1/0", "above_valence_band_eV": 1.28, "below_conduction_band_eV": 0.34}], "formation_energy_with_fermi_level_at_valence_band_top_eV": {"+2": 1.27, "+1": 2.1, "0": 3.38}, "formation_energy_with_fermi_level_in_mid_gap_eV": 2.89, "growth_for_these_energies": {"favours_the_defect": "most", "chemical_potentials_from_elements_at_0_K_eV": {"Hf": -4.21, "Ge": 0.0}, "in_equilibrium_with": ["the phases into which the crystal would decompose, in its place", "solid GeS₂ from the Materials Project", "solid HfS₂ from the Materials Project"]}, "unpaired_electrons": {"+2": 0, "+1": 1, "0": 0}}, "bader_charges": {"method": "Bader's partition of r²SCAN+rVV10's density in our DFT code, on VASP's structures and spins, in units of e. They are usually much smaller than formal charges.", "by_the_cell's_charge": {"+2": {"guest": 2.16, "atom_that_it_replaces": 0.86, "nearest_neighbours": [{"element": "Ge", "count": 1, "mean_charge": 0.71, "in_the_perfect_crystal": 0.81}, {"element": "S", "count": 6, "mean_charge": -0.92, "in_the_perfect_crystal": -0.86}]}, "+1": {"guest": 1.96, "atom_that_it_replaces": 0.86, "nearest_neighbours": [{"element": "Ge", "count": 2, "mean_charge": 0.71, "in_the_perfect_crystal": 0.83}, {"element": "S", "count": 6, "mean_charge": -0.94, "in_the_perfect_crystal": -0.86}]}, "0": {"guest": 1.94, "atom_that_it_replaces": 0.86, "nearest_neighbours": [{"element": "Ge", "count": 2, "mean_charge": 0.61, "in_the_perfect_crystal": 0.83}, {"element": "S", "count": 5, "mean_charge": -0.95, "in_the_perfect_crystal": -0.86}]}}}, "second_code": {"method": "Our DFT code repeated the stable states in r²SCAN+rVV10 as single points on VASP's structures and spins, with its own PAW files and its own energies of the elements. It then searched each for a lower electronic state, with the spin free and the atoms held. The structures, the band edges, any change in a larger supercell and any hydrogen-like estimate are taken from the first calculation, so those aren't checked.", "levels_above_valence_band": {"(+2/+1)": {"VASP_eV": 0.83, "dft_eV": 0.82, "difference_as_percent_of_the_gap": -0.5}, "(+1/0)": {"VASP_eV": 1.28, "dft_eV": 1.28, "difference_as_percent_of_the_gap": -0.1}}, "formation_energy_from_the_elements_in_mid_gap": {"VASP_eV": -1.35, "difference_as_percent": 1.9}, "search_by_charge": {"+2": "It found no state more than 0.05 eV lower.", "+1": "It found no state more than 0.05 eV lower.", "0": "It found no state more than 0.05 eV lower."}}, "g0w0": {"method": "Our DFT code ran G₀W₀ from r²SCAN, without spin–orbit coupling, on the host's own cell, with a k-mesh of 3×3×2, and on the defect's closed shells, with the supercell's 64 sites and one k-point. A closed shell's quasiparticle gives the level with the atoms held, and our own code corrects that for the cell's size, taking its charge as a point. VASP's energy of the relaxation that follows is added where an electron leaves, and subtracted where one arrives. A level that takes several electrons at once is the mean of its steps. These levels weren't converged in the cell's size or checked against measurements, and a d or f level can depend strongly on the functional from which G₀W₀ starts.", "host's_gap_eV": 1.77, "levels": {"(+2/+1)": {"r²SCAN+rVV10's_level_as_percent_of_HSE06's_gap": 51, "G₀W₀'s_level_above_its_valence_band_eV": 0.97, "as_percent_of_its_gap": 55, "steps": [{"from_charge": 2, "to_charge": 1, "G₀W₀'s_level_with_the_atoms_held_eV": 1.16, "r²SCAN+rVV10's_relaxation_energy_eV": 0.18, "change_in_a_larger_supercell_eV": -0.01}]}}}}, "HSE06": {"method": {"name": "HSE06 supercell at one k-point, with the atoms relaxed from where r²SCAN+rVV10 left them after a search in PBEsol, and corrected for its size, with r²SCAN+rVV10's changes of energy in a larger supercell of 144 atoms at four k-points", "program": "Our DFT code, after the semilocal runs in VASP 6.6.1, with our own scripts for the search, the relaxations and the size correction", "known_error": "As it's run here, against 33 measured levels of 4d and 5d metals on a site (21 in Si or Ge), this method was 0.12 eV off on average, or 10% of the gap (32% at worst), and mostly too high, where guessing mid-gap is 26% off. Any that it didn't find in the gap (6) count as at its edge. That passed our mark. The tests of the method as it's run here weren't blind: the calculation, and our rules for which values count, were refined after results on those cases had been seen, though nothing was fitted to them."}, "values": {"host_band_gap_eV": 1.64, "stable_charges": [2, 1, 0], "further_charges_may_be_stable": true, "transition_levels": [{"charges": "+2/+1", "above_valence_band_eV": 0.88, "below_conduction_band_eV": 0.76}, {"charges": "+1/0", "above_valence_band_eV": 1.22, "below_conduction_band_eV": 0.42, "doubt": "One of its states may have a widely spread carrier, so it is less sure"}]}}, "DD-RSH-CAM": {"method": {"name": "DD-RSH-CAM supercell at one k-point, with the atoms relaxed from where r²SCAN+rVV10 left them after a search in PBEsol, and corrected for its size, with r²SCAN+rVV10's changes of energy in a larger supercell of 144 atoms at four k-points", "program": "Our DFT code, after the semilocal runs in VASP 6.6.1, with our own scripts for the search, the relaxations and the size correction", "known_error": "As it's run here, against 31 measured levels of 4d and 5d metals on a site (21 in Si or Ge), this method was 0.17 eV off on average, or 13% of the gap (32% at worst), and mostly too high, where guessing mid-gap is 25% off. Any that it didn't find in the gap (6) count as at its edge. That passed our mark. It gave no value for 2 more. The tests of the method as it's run here weren't blind: the calculation, and our rules for which values count, were refined after results on those cases had been seen, though nothing was fitted to them."}, "values": {"host_band_gap_eV": 1.57, "stable_charges": [2, 1, 0], "further_charges_may_be_stable": true, "transition_levels": [{"charges": "+2/+1", "above_valence_band_eV": 0.85, "below_conduction_band_eV": 0.72}, {"charges": "+1/0", "above_valence_band_eV": 1.13, "below_conduction_band_eV": 0.44, "doubt": "One of its states may have a widely spread carrier, so it is less sure"}]}}}, "formation_energy_from_the_elements_in_mid_gap": {"about": "The guest comes from its element at 0 K, and any atom that it replaces returns to its own, so no compound limits their chemical potentials. The Fermi level is in the middle of HSE06's gap, and each method has its own lowest charge there. The elements have r²SCAN's structures and magnetic orders in each method, but for weak moments and moves worth under 0.05 eV, and any change that r²SCAN found in a larger supercell is added in each. Unless it's noted otherwise, the r²SCAN and rev-vdW-DF2 values are VASP's, shifted by our DFT code's difference from it on single points in r²SCAN. The HSE06 value comes from the same code and supercells as its levels, with no dispersion forces. The rev-vdW-DF2 value comes from single points in VASP on r²SCAN's structures and spins, at each charge within 0.5 eV of the lowest in r²SCAN. HSE06's and rev-vdW-DF2's formation energies haven't been checked against measurements. HSE06's value rests on elemental Hf, and a hybrid is poorly suited to a metal with partly filled d bands.", "r²SCAN+rVV10": {"program": "VASP, shifted towards our DFT code", "charge": 2}, "HSE06": {"program": "our DFT code", "charge": 2, "energy_eV": -1.43, "by_charge_with_fermi_level_at_valence_band_top_eV": {"+2": -3.06, "+1": -2.19, "0": -0.97}}, "rev-vdW-DF2": {"program": "VASP, shifted towards our DFT code", "charge": 2, "energy_eV": -0.98}}, "explaining_quantities": {"about": "These are for the first supercell, and the charges that came out stable, except those whose energy is only an estimate. Each functional relaxes from the last one's structure, and stops once it's predicted to gain under 8 meV more (16 in r²SCAN, after its first step), so distances may be a few hundredths of an Å off its own minimum, or still the last one's. One k-point can split bonds that should be equal, by as much as 6% for a soft centre in a narrow gap, and so a splitting of that size doesn't show a real distortion. A guest's move off its site may be false too. Orbitals are Kohn–Sham ones at the supercell's one k-point, which misses the band edges, and count from that functional's own valence-band top with no correction for the cell's charge, so they aren't transition levels. The nearest atoms needn't all be bonded.", "host_band_edges_on_r²SCAN+rVV10's_structure_with_the_mean_potentials_aligned": {"r²SCAN+rVV10": {"valence_band_top_eV": 0.0, "conduction_band_bottom_eV": 1.24}, "HSE06": {"valence_band_top_eV": -0.19, "conduction_band_bottom_eV": 1.43}}, "host_static_permittivity_in_r²SCAN_principal_values": [16.8, 17.2, 20.9], "r²SCAN+rVV10": {"moments_and_shares": "within VASP's atomic spheres", "nearest_atoms_of_the_replaced_atom_Å": {"S": [2.44, 2.44, 2.45]}, "by_charge": {"+2": {"nearest_atoms_Å": {"S": [2.53, 2.55, 2.56, 2.84, 2.9, 3.08], "Ge": [3.08, 3.1]}, "guest_off_its_site_Å": 0.39, "largest_move_of_a_host_atom_Å": 0.36, "the_cell's_moment_μB": 0, "highest_filled_orbital": {"eV": -0.29, "percent_on_the_guest": 1}, "lowest_empty_orbital": {"eV": 1.02, "percent_on_the_guest": 41}}, "+1": {"nearest_atoms_Å": {"S": [2.54, 2.55, 2.62, 2.92, 2.96, 3.05], "Ge": [2.98, 2.99]}, "guest_off_its_site_Å": 0.4, "largest_move_of_a_host_atom_Å": 0.35, "the_cell's_moment_μB": 1, "moment_on_the_guest_μB": 0.39, "highest_filled_orbital": {"eV": 0.73, "percent_on_the_guest": 52}, "lowest_empty_orbital": {"eV": 1.16, "percent_on_the_guest": 14}}, "0": {"nearest_atoms_Å": {"S": [2.48, 2.56, 2.63, 2.81, 2.9], "Ge": [2.84, 2.98]}, "guest_off_its_site_Å": 0.43, "largest_move_of_a_host_atom_Å": 0.48, "the_cell's_moment_μB": 0, "highest_filled_orbital": {"eV": 0.84, "percent_on_the_guest": 31}, "lowest_empty_orbital": {"eV": 1.31, "percent_on_the_guest": 12}}}}, "HSE06": {"moments_and_shares": "Hirshfeld's and Voronoi's, in our DFT code", "nearest_atoms_of_the_replaced_atom_Å": {"S": [2.43, 2.44, 2.44]}, "by_charge": {"+2": {"nearest_atoms_Å": {"S": [2.52, 2.54, 2.55, 2.83, 2.89, 3.08], "Ge": [3.08, 3.09]}, "guest_off_its_site_Å": 0.41, "largest_move_of_a_host_atom_Å": 0.36, "the_cell's_moment_μB": 0, "highest_filled_orbital": {"eV": -0.3, "percent_on_the_guest": 0}, "lowest_empty_orbital": {"eV": 1.44, "percent_on_the_guest": 22}}, "+1": {"nearest_atoms_Å": {"S": [2.56, 2.56, 2.6, 2.88, 3.04, 3.08], "Ge": [2.99, 3.0]}, "guest_off_its_site_Å": 0.41, "largest_move_of_a_host_atom_Å": 0.3, "the_cell's_moment_μB": 1, "moment_on_the_guest_μB": 0.52, "highest_filled_orbital": {"eV": 0.79, "percent_on_the_guest": 42}, "lowest_empty_orbital": {"eV": 1.59, "percent_on_the_guest": 7}}, "0": {"nearest_atoms_Å": {"S": [2.49, 2.57, 2.63, 2.77, 2.95], "Ge": [2.8, 2.97]}, "guest_off_its_site_Å": 0.45, "largest_move_of_a_host_atom_Å": 0.46, "the_cell's_moment_μB": 0, "highest_filled_orbital": {"eV": 0.92, "percent_on_the_guest": 22}, "lowest_empty_orbital": {"eV": 1.72, "percent_on_the_guest": 6}}}}, "DD-RSH-CAM": {"moments_and_shares": "Hirshfeld's and Voronoi's, in our DFT code", "nearest_atoms_of_the_replaced_atom_Å": {"S": [2.44, 2.44, 2.45]}, "by_charge": {"+2": {"nearest_atoms_Å": {"S": [2.53, 2.55, 2.55, 2.82, 2.89, 3.08], "Ge": [3.08, 3.09]}, "guest_off_its_site_Å": 0.4, "largest_move_of_a_host_atom_Å": 0.36, "the_cell's_moment_μB": 0, "highest_filled_orbital": {"eV": -0.29, "percent_on_the_guest": 0}, "lowest_empty_orbital": {"eV": 1.41, "percent_on_the_guest": 20}}, "+1": {"nearest_atoms_Å": {"S": [2.55, 2.55, 2.6, 2.88, 3.01, 3.06], "Ge": [3.0, 3.01]}, "guest_off_its_site_Å": 0.4, "largest_move_of_a_host_atom_Å": 0.31, "the_cell's_moment_μB": 1, "moment_on_the_guest_μB": 0.47, "highest_filled_orbital": {"eV": 0.77, "percent_on_the_guest": 38}, "lowest_empty_orbital": {"eV": 1.54, "percent_on_the_guest": 7}}, "0": {"nearest_atoms_Å": {"S": [2.49, 2.56, 2.63, 2.78, 2.93], "Ge": [2.84, 2.99]}, "guest_off_its_site_Å": 0.43, "largest_move_of_a_host_atom_Å": 0.47, "the_cell's_moment_μB": 0, "highest_filled_orbital": {"eV": 0.87, "percent_on_the_guest": 20}, "lowest_empty_orbital": {"eV": 1.69, "percent_on_the_guest": 5}}}}}, "structure": {"host": {"relaxed_in": "r²SCAN+rVV10", "relaxed_by": "our DFT code", "cell": {"a": 5.773, "b": 5.773, "c": 11.269, "alpha": 101.96, "beta": 101.63, "gamma": 101.46}, "sites": [["Ge", "2i", 0.1141, 0.2519, 0.1172], ["Ge", "2i", 0.2436, 0.6238, 0.6297], ["Ge", "2i", 0.2426, 0.8629, 0.371], ["Ge", "2i", 0.3783, 0.2491, 0.8775], ["Se", "2i", 0.299, 0.2985, 0.3499], ["S", "2i", 0.1939, 0.2135, 0.657], ["S", "2i", 0.2077, 0.6946, 0.1495], ["S", "2i", 0.2966, 0.8087, 0.8512]], "starting_structure": "an ordered model of a disordered alloy, made by putting other elements into a structure from the Materials Project or the Crystallography Open Database and relaxing it with the learned potential PET-OMat"}, "defect_in_r²SCAN+rVV10": {"supercell_vectors_Å": [[2.353, -11.303, 0.0], [-11.546, -0.059, -0.001], [-3.515, 2.827, -10.665]], "the_16_nearest_atoms_from_the_guest_by_charge_Å": {"+2": [["S", 0.21, -2.49, -0.42], ["S", 2.49, 0.39, -0.41], ["S", -0.11, 0.12, -2.55], ["S", -2.78, 0.13, -0.55], ["S", -0.63, 2.78, -0.53], ["S", 1.48, -1.2, 2.42], ["Ge", -1.83, -0.75, 2.36], ["Ge", 0.36, 1.92, 2.41], ["Ge", -2.16, -3.07, -0.23], ["S", -1.98, 1.61, 2.77], ["Ge", 2.59, 2.84, -0.23], ["Ge", -2.49, -0.2, -2.98], ["Ge", -0.3, 2.52, -2.97], ["Ge", -3.05, 2.54, -0.23], ["Ge", 3.12, -0.07, -2.77], ["Ge", 0.76, -3.05, -2.8]], "+1": [["S", 0.15, -2.48, -0.52], ["S", 2.46, 0.45, -0.52], ["S", -0.21, 0.21, -2.61], ["S", 1.4, -1.13, 2.29], ["S", -2.88, 0.23, -0.62], ["Ge", -1.91, -0.62, 2.2], ["Ge", 0.22, 1.97, 2.24], ["S", -0.75, 2.89, -0.62], ["Ge", -2.18, -3.01, -0.31], ["Ge", 2.53, 2.84, -0.31], ["S", -2.12, 1.72, 2.68], ["Ge", -2.59, -0.09, -3.03], ["Ge", -0.41, 2.59, -3.04], ["Ge", -3.14, 2.63, -0.3], ["Ge", 3.05, 0.01, -2.88], ["Ge", 0.65, -2.98, -2.89]], "0": [["S", 2.37, 0.42, -0.62], ["S", -0.03, -2.5, -0.55], ["S", -0.45, 0.13, -2.59], ["S", 1.22, -1.17, 2.25], ["Ge", 0.05, 1.86, 2.14], ["S", -0.94, 2.68, -0.59], ["Ge", -2.08, -0.57, 2.06], ["S", -3.32, 0.22, -0.69], ["Ge", 2.36, 2.8, -0.32], ["Ge", -2.38, -3.0, -0.33], ["S", -2.38, 1.74, 2.59], ["Ge", -0.61, 2.51, -3.03], ["Ge", 2.84, -0.02, -3.02], ["Ge", -2.82, -0.12, -3.07], ["Ge", 0.46, -3.04, -2.94], ["Ge", 3.68, -0.74, 2.06]]}}}, "notes": {"on all the methods": ["Charges from +2 to 0 were calculated, in a supercell of 64 atoms whose images lie 11.5 Å apart. There, at one mean-value k-point, away from Γ, VASP relaxed 59 defect structures with PBEsol, and then, with r²SCAN+rVV10, the best at each charge that the defect held. A relaxation stops, often at its first step in the second functional, once it is predicted to gain under 4 meV more in the first or 8 meV in the second (16 after its first step), and that gain is counted. One that runs out of steps may have up to 50 meV left. The size correction (after Kumagai and Oba) uses a static permittivity of 17 to 21 by axis. Of the structures in PBEsol, 20 began from random distortions on the reported site, at charges of +2, +1 and 0. Where PBEsol left other forms near the best there, the lowest few were relaxed in r²SCAN+rVV10 too. Last, two in PBEsol began from the best structure of a nearby charge. That stage, with its finds carried to nearby charges, lowered the first supercell's own state by 0.05 eV at 0. Since the first supercell's size can decide between close structures, three more of them, at charges of +2, +1 and 0, were relaxed in r²SCAN+rVV10 in a larger one too. No clearly lower state came of that. Each of three sites of Ge had its own search through the charges. The numbers here are for the site Ge4, on which the defect costs least in r²SCAN+rVV10, to within 0.05 eV, at a charge of 0. Of the four sites that Ge has, only three were calculated.", "The levels on the other sites are only for information, and are from r²SCAN+rVV10's energies in the first supercell, counted from HSE06's valence-band top.", "Only the nearest neighbours are listed, so longer bonds may be left out.", "An element's sites are numbered in the order in which the structure lists them.", "Every value leaves out spin–orbit coupling, which in r²SCAN+rVV10 hardly changes the host's gap. It is strong in the 5d shell of Hf, so any level or spin that involves that shell is less sure.", "The host was relaxed with its symmetry kept. On a coarser k-mesh that both codes took, VASP's gap with the supercell's PAW files differs from our DFT code's in HSE06 by +0.005 eV (+0.3%), and in DD-RSH-CAM by +0.045 eV (+2.9%). The conduction-band bottom is set by our DFT code's gap, so depths below it from VASP's cells would change by as much against VASP's own.", "DD-RSH-CAM's share of exact exchange comes from the electronic permittivity in r²SCAN, and wasn't made self-consistent. Fitted to the screening in the random-phase approximation on r²SCAN's bands, its inverse range is 1.26 Å⁻¹.", "The search can still miss a lower structure. In 91 settled defects of a random sample, twelve further random starting structures at each charge that they held lowered the least energy at some Fermi level by over 0.1 eV in 11, in r²SCAN's first supercell. The median of those falls was 0.4 eV (17% of the gap), and the largest 1.9 eV. Counting unstable charges too, 27 of 424 states fell by over 0.1 eV. This record's values include no such further random structures.", "At a charge of 0, the stage with random starts replaced the search's earlier state, for a gain of under 0.5 eV. That earlier state may not have gone on to any larger supercell or hybrid, where it could be the lower. ", "To scale any error here, 0.1 eV is 6.2% of this crystal's gap in HSE06. The tests and other runs of ours that the methods' notes cite mostly used earlier builds of the programs."], "on r²SCAN+rVV10": ["Aligned by the mean electrostatic potential, HSE06's valence-band top lies 0.19 eV below r²SCAN+rVV10's, and its conduction-band bottom 0.19 eV above r²SCAN+rVV10's, whose gap is 1.24 eV with the supercell's settings. Unless it is said below, a deep level stays put while those edges move, so its depth changes by that edge's shift.", "With r²SCAN+rVV10, VASP also relaxed the states that are stable or nearly so in a larger supercell, of 144 atoms whose images lie 15.3 Å apart, and corrected them likewise. That changed their energies by −0.01 eV at +2, −0.02 eV at +1 and −0.07 eV at 0. In that cell they and the perfect crystal were last relaxed with four k-points in place of one, which by itself changed their energies by up to 0.05 eV, except that a state with a trapped or a widely spread carrier kept one, and takes that change from a state without it. The results include those changes, while the structures and the relaxation that follows a capture are the first cell's. Any other charge takes the change of the nearest one that was repeated. Counting from the valence-band top, the first cell alone gave (+2/+1) at 0.84 eV; (+1/0) at 1.32 eV.", "Where one more hole or electron leaves the structure and the other spins much as they were, the number of such carriers that are taken to move with their band edge grows by at most one, and beyond the stable charges it doesn't fall. ", "At a charge of 0 the electron has a wide orbital made of the band's own states, so that electron's energy is counted from the conduction-band bottom, and moves with it from r²SCAN to HSE06.", "At a charge of +2, it has 6 S at 2.53 to 3.08 Å and 1 Ge at 3.08 Å, where Ge had 3 S at 2.44 Å, and lies 0.4 Å off the site. At a charge of +1, with one unpaired electron and 60% of the atoms' spin on one Hf, it has 6 S at 2.54 to 3.05 Å and 2 Ge at 2.99 Å, where Ge had 3 S at 2.44 Å, and lies 0.4 Å off the site. At a charge of 0, it has 5 S at 2.48 to 2.90 Å and 2 Ge at 2.84 to 2.98 Å, where Ge had 3 S at 2.44 Å, and lies 0.4 Å off the site.", "These energies put the crystal 27 meV per atom above its competing phases of other formulas, which is within the functional's error, so it is taken as level with them, which narrows the chemical potentials' range or fixes them.", "At a charge of +1 the defect can capture a hole from the valence-band top, which frees 0.83 eV. The atoms then move, by 3.2 amu^½ Å in mass-weighted distance, and give 0.20 eV to phonons, so the emission peaks at 0.62 eV. Of that relaxation, 0.07 eV is the correction for the cell's size, mostly for the ions' polarisation beyond it. The motion and its forces are only those within the cell. By the forces that set off that motion, the phonons' mean energy is 29 meV, and so the Huang–Rhys factor is 7.1. That makes the band 0.18 eV wide at half its height in the cold, and 0.25 eV at 300 K. The two states' parabolas cross 0.47 eV up, which is the classical barrier to capture without light. Any error in HSE06's gap passes into these energies. Stiff modes rule the phonons' mean energy, so the Huang–Rhys factor is a lower bound. This isn't the light of a transition within Hf's own d or f shells, which wasn't calculated. In our tests of an earlier version of this method in GaN, emission peaks were 0.15 to 0.9 eV too low, or 4 to 26% of its gap.", "Where Hf has a partly filled d or f shell, its levels are less sure, since r²SCAN misplaces such a shell. No run was made at a negative charge, since the search stops where PBEsol shows no level of the defect's own for more electrons, so such a state isn't ruled out.", "The chemical potentials rest on energies at 0 K in r²SCAN+rVV10, by our DFT code, of the elements, the host and any competing phases, each relaxed within its symmetry and searched for lower magnetic states in small cells. Those phases were picked from lists of known and predicted crystals by earlier calculations and learned potentials' estimates, so one may have been missed. Unmeasured cells that seem to be only the host with a little of the guest weren't counted.", "The formation energy depends only on the difference between the two chemical potentials, and other pairs may give the same."], "on HSE06": ["Our DFT code then relaxed the perfect cell and three of the defect's structures in HSE06, on the same lattice but without dispersion forces. The perfect cell's atoms moved by up to 0.02 Å, which gained 0.02 eV, and the defect's structures were given the same moves beforehand. The valence-band top and the gap of 1.64 eV are HSE06's by our DFT code for the crystal's own cell, whose atoms were relaxed likewise, but on a k-mesh and with its symmetry kept. That widened the gap by 0.02 eV.", "A carrier that is widely spread in r²SCAN isn't shown to be localised in the hybrid. Such an electron's level is less sure, and for interstitial 3d metals in Si has come out too shallow.", "At each structure's end our DFT code searched for a lower electronic state, with the net spin free. The atoms were held in that search, so it can miss a state that is lower only once they have moved. For the states that count it found none more than 0.03 eV lower.", "With r²SCAN+rVV10, VASP also relaxed the states that are stable or nearly so in a larger supercell, of 144 atoms whose images lie 15.3 Å apart, and corrected them likewise. That changed their energies by −0.01 eV at +2, −0.02 eV at +1 and −0.07 eV at 0. In that cell they and the perfect crystal were last relaxed with four k-points in place of one, which by itself changed their energies by up to 0.05 eV, except that a state with a trapped or a widely spread carrier kept one, and takes that change from a state without it. HSE06 wasn't run in that cell, and its energies at those charges are given the same changes. Any other charge takes the change of the nearest one that was repeated.", "As the Fermi level rises through the gap, the defect's charge goes from +2 to +1, then 0. (+2/+1) lies 0.88 eV above the valence-band top and 0.76 eV below the conduction-band bottom. (+1/0) lies 1.22 eV above the valence-band top and 0.42 eV below the conduction-band bottom. No negative state was found to be stable in the gap.", "Counting from the valence-band top, the study from r²SCAN+rVV10's energies, in HSE06's gap of 1.62 eV on r²SCAN's structure, has (+2/+1) at 0.83 eV; (+1/0) at 1.28 eV.", "At a charge of +2, it has 5 S at 2.52 to 2.89 Å, where Ge had 3 S at 2.43 Å, and lies 0.4 Å off the site. At a charge of +1, with one unpaired electron and 52% of the atoms' spin on one Hf, it has 6 S at 2.56 to 3.08 Å and 2 Ge at 3.00 Å, where Ge had 3 S at 2.43 Å, and lies 0.4 Å off the site. At a charge of 0, it has 5 S at 2.49 to 2.95 Å and 2 Ge at 2.80 to 2.97 Å, where Ge had 3 S at 2.43 Å, and lies 0.4 Å off the site.", "The defect's own relaxation in HSE06 gained 0.02 eV at +2, 0.04 eV at +1 and 0.04 eV at 0.", "At a charge of +1 the defect can capture a hole from the valence-band top, which frees 0.88 eV. The atoms then move, by 3.5 amu^½ Å in mass-weighted distance, and give 0.21 eV to phonons, so the emission peaks at 0.66 eV. Of that relaxation, 0.08 eV is the correction for the cell's size, mostly for the ions' polarisation beyond it. The motion and its forces are only those within the cell. By the forces that set off that motion, the phonons' mean energy is 29 meV, and so the Huang–Rhys factor is 7.3. That makes the band 0.18 eV wide at half its height in the cold, and 0.26 eV at 300 K. The two states' parabolas cross 0.52 eV up, which is the classical barrier to capture without light. Any error in HSE06's gap passes into these energies. Stiff modes rule the phonons' mean energy, so the Huang–Rhys factor is a lower bound. This isn't the light of a transition within Hf's own d or f shells, which wasn't calculated. This hybrid's light, as it's calculated here, wasn't checked against measurement.", "Where Hf has a partly filled d or f shell, its levels are less sure, since its starting structures and spins come from semilocal functionals, and a hybrid too can misplace such a shell. No run was made at a negative charge, since the search stops where PBEsol shows no level of the defect's own for more electrons, so such a state isn't ruled out."], "on DD-RSH-CAM": ["Our DFT code then relaxed the perfect cell and three of the defect's structures in DD-RSH-CAM, on the same lattice but without dispersion forces. The perfect cell's atoms moved by up to 0.01 Å, which gained 0.01 eV, and the defect's structures were given the same moves beforehand. The valence-band top and the gap of 1.57 eV are DD-RSH-CAM's by our DFT code for the crystal's own cell, whose atoms were relaxed likewise, but on a k-mesh and with its symmetry kept. That widened the gap by 0.01 eV. DD-RSH-CAM's share of exact exchange falls from 100% at short range to 9% at long range, which is the inverse of the crystal's electronic permittivity, and is half way between at 0.4 Å.", "A carrier that is widely spread in r²SCAN isn't shown to be localised in the hybrid. Such an electron's level is less sure, and for interstitial 3d metals in Si has come out too shallow.", "At each structure's end our DFT code searched for a lower electronic state, with the net spin free. The atoms were held in that search, so it can miss a state that is lower only once they have moved. For the states that count it found none more than 0.03 eV lower.", "With r²SCAN+rVV10, VASP also relaxed the states that are stable or nearly so in a larger supercell, of 144 atoms whose images lie 15.3 Å apart, and corrected them likewise. That changed their energies by −0.01 eV at +2, −0.02 eV at +1 and −0.07 eV at 0. In that cell they and the perfect crystal were last relaxed with four k-points in place of one, which by itself changed their energies by up to 0.05 eV, except that a state with a trapped or a widely spread carrier kept one, and takes that change from a state without it. DD-RSH-CAM wasn't run in that cell, and its energies at those charges are given the same changes. Any other charge takes the change of the nearest one that was repeated.", "As the Fermi level rises through the gap, the defect's charge goes from +2 to +1, then 0. (+2/+1) lies 0.85 eV above the valence-band top and 0.72 eV below the conduction-band bottom. (+1/0) lies 1.13 eV above the valence-band top and 0.44 eV below the conduction-band bottom. No negative state was found to be stable in the gap.", "Counting from the valence-band top, the study from r²SCAN+rVV10's energies, in HSE06's gap of 1.6 eV, has (+2/+1) at 0.83 eV; (+1/0) at 1.28 eV. That puts (+2/+1) 0.79 eV and (+1/0) 0.34 eV below HSE06's conduction-band bottom.", "At a charge of +2, it has 6 S at 2.53 to 3.08 Å and 1 Ge at 3.08 Å, where Ge had 3 S at 2.44 Å, and lies 0.4 Å off the site. At a charge of +1, with one unpaired electron and 47% of the atoms' spin on one Hf, it has 6 S at 2.55 to 3.06 Å and 2 Ge at 3.01 Å, where Ge had 3 S at 2.44 Å, and lies 0.4 Å off the site. At a charge of 0, it has 5 S at 2.49 to 2.93 Å and 2 Ge at 2.84 to 2.99 Å, where Ge had 3 S at 2.44 Å, and lies 0.4 Å off the site.", "The defect's own relaxation in DD-RSH-CAM gained 0.02 eV at +2, 0.03 eV at +1 and 0.02 eV at 0.", "At a charge of +1 the defect can capture a hole from the valence-band top, which frees 0.85 eV. The atoms then move, by 3.4 amu^½ Å in mass-weighted distance, and give 0.19 eV to phonons, so the emission peaks at 0.66 eV. Of that relaxation, 0.07 eV is the correction for the cell's size, mostly for the ions' polarisation beyond it. The motion and its forces are only those within the cell. By the forces that set off that motion, the phonons' mean energy is 28 meV, and so the Huang–Rhys factor is 7.0. That makes the band 0.17 eV wide at half its height in the cold, and 0.25 eV at 300 K. The two states' parabolas cross 0.57 eV up, which is the classical barrier to capture without light. Any error in DD-RSH-CAM's gap passes into these energies. Stiff modes rule the phonons' mean energy, so the Huang–Rhys factor is a lower bound. This isn't the light of a transition within Hf's own d or f shells, which wasn't calculated. This hybrid's light, as it's calculated here, wasn't checked against measurement.", "Where Hf has a partly filled d or f shell, its levels are less sure, since its starting structures and spins come from semilocal functionals, and a hybrid too can misplace such a shell. No run was made at a negative charge, since the search stops where PBEsol shows no level of the defect's own for more electrons, so such a state isn't ruled out."]}, "run_times": ["HSE06 single point, with a search for lower states, in our DFT code, 2 runs (64 atoms): 89 to 176 s each on 8 vCPUs (AMD EPYC).", "HSE06 relaxation, with a search for lower states, in our DFT code, 4 runs (64 atoms): 109 to 1,507 s each on 8 vCPUs (AMD EPYC, Intel Xeon).", "HSE06 band edges of the host in our DFT code, 2 runs (16 atoms): 18 to 26 s each on 16 vCPUs (AMD EPYC).", "HSE06 relaxation of the host's own cell in our DFT code (16 atoms): 64 s on 8 vCPUs (Intel Xeon).", "DD-RSH-CAM single point, with a search for lower states, in our DFT code, 2 runs (64 atoms): 150 to 337 s each on 8 vCPUs (AMD EPYC, Intel Xeon).", "DD-RSH-CAM relaxation, with a search for lower states, in our DFT code, 4 runs (64 atoms): 144 to 1,649 s each on 8 vCPUs (AMD EPYC, Intel Xeon).", "DD-RSH-CAM band edges of the host in our DFT code, 2 runs (16 atoms): 22 to 32 s each on 16 vCPUs (AMD EPYC).", "DD-RSH-CAM relaxation of the host's own cell in our DFT code (16 atoms): 215 s on 8 vCPUs (Intel Xeon).", "HSE06 single point of a reference in our DFT code, 2 runs (2 atoms): 16 to 21 s each on 8 vCPUs (AMD EPYC).", "r²SCAN+rVV10 single point, with a search for lower states, in our DFT code, 4 runs (64 atoms): 78 to 309 s each on 8 vCPUs (AMD EPYC, Intel Xeon).", "r²SCAN+rVV10 single point of a reference in our DFT code, 2 runs (2 atoms): 3 to 7 s each on 8 vCPUs (AMD EPYC).", "G₀W₀ of the host in our DFT code (16 atoms): 107 s on 16 vCPUs (Intel Xeon).", "G₀W₀ of a doped supercell in our DFT code (64 atoms): 218 s on 16 vCPUs (Intel Xeon)."]}